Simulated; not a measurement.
{"formula": "Rb2NaAl6F21", "space_group": "C2", "property": "point defect", "of": {"defect": "Rb vacancy"}, "method": {"name": "r²SCAN supercell at one k-point, searched from several starting structures in PBEsol, corrected for its size, and set against HSE06's band edges", "program": "VASP 6.6.1, with our DFT code for the band edges and the permittivity, and pydefect 0.10.1 for the correction"}, "notes": ["The remaining notes are on the crystal's structure and ground state.", "The gap of a halide in r²SCAN is typically 25 to 35% too narrow, by our tests."], "caution": "Some of these results are doubtful; see the notes after them.", "structure": {"cell": {"a": 12.044, "b": 6.976, "c": 10.148, "beta": 113.19}, "sites": [["Rb", "4c", 0.1369, 0, 0.9066], ["Na", "2a", 0, 0.4787, 0], ["Al", "4c", 0.0635, 0.4653, 0.6909], ["Al", "4c", 0.1867, 0.7162, 0.3069], ["Al", "4c", 0.1867, 0.2156, 0.3099], ["F", "2b", 0, 0.5127, 0.5], ["F", "4c", 0.0347, 0.6492, 0.2863], ["F", "4c", 0.0525, 0.2841, 0.3395], ["F", "4c", 0.1076, 0.224, 0.1252], ["F", "4c", 0.1231, 0.4226, 0.8757], ["F", "4c", 0.1454, 0.9649, 0.3118], ["F", "4c", 0.1401, 0.7172, 0.12], ["F", "4c", 0.1603, 0.2835, 0.6642], ["F", "4c", 0.1754, 0.6498, 0.7119], ["F", "4c", 0.2305, 0.7047, 0.4989], ["F", "4c", 0.2308, 0.4658, 0.3133]], "relaxed_in": "r²SCAN", "starting_structure": "a calculated one from the Open Quantum Materials Database"}, "values": {"stable_charges": null, "transition_levels": null, "formation_energy_with_fermi_level_at_valence_band_top_eV": null, "formation_energy_with_fermi_level_in_mid_gap_eV": null}, "ground_state": {"method": "r²SCAN", "program": "our DFT code", "energy_above_hull_meV_per_atom": 1, "magnetic_order": "none"}, "notes_on_the_results": {"notes": ["By its imaginary polar vibration the perfect crystal would distort at 0 K, and these numbers are for the undistorted form.", "Charges from +1 to −1 were calculated, in a supercell of 90 atoms whose images lie 10.1 Å apart. There, at one mean-value k-point, away from Γ, VASP relaxed seven defect structures with PBEsol, and then, with r²SCAN, the best at each charge that the defect held. A relaxation stops, often at its first step in the second functional, once it is predicted to gain under 4 meV more in the first or 8 meV in the second, and that gain is counted. One that runs out of steps may have up to 50 meV left. The size correction (after Kumagai and Oba) uses a static permittivity taken as 4.8 to 11.7 by axis. In our DFT code's perturbation theory with r²SCAN a polar vibration is imaginary, at 25i cm⁻¹, so the crystal has no static permittivity of its own, and that vibration is taken as real and very soft.", "The band edges are HSE06's, by our DFT code, 9.6 eV apart. Aligned by the mean electrostatic potential, HSE06's valence-band top lies 1.14 eV below r²SCAN's, and its conduction-band bottom 0.19 eV above r²SCAN's, whose gap is 8.24 eV with the supercell's settings. Unless it is said below, a deep level stays put while those edges move, so its depth changes by that edge's shift.", "The defect's levels aren't settled, since at a charge of +1 a run didn't finish or didn't settle.", "The study goes on without counting those runs of the defect, so none of the numbers below is settled. As the Fermi level rises through the gap, the defect's charge goes from 0 to −1. (0/−1) lies 2.90 eV above the valence-band top and 6.67 eV below the conduction-band bottom: its hole traps itself on a single F (one with 1 Al, 1 Na and 1 Rb neighbours). That comes from the closed shell's own orbital, counted from the band edge, which avoids the self-interaction that spreads such a carrier. This level moves with that edge, so HSE06's shift is no part of its depth.", "At a charge of −1, its 12 nearest F (at first 2.85 to 3.30 Å away) move about 0.05 Å outwards. At a charge of 0 the defect has the trapped hole. 95% of its orbital is on one F. The F's bond to Al, of 1.72 Å, lengthens by 0.38 Å, its bond to Na, of 2.21 Å, lengthens by 0.29 Å, and its bond to Rb, of 3.05 Å, lengthens by 0.66 Å. The F moves 0.56 Å relative to those neighbours.", "Formation energy, not settled: −0.83 eV with the Fermi level in mid-gap (1.05 eV at the valence-band top and −5.61 eV at the conduction-band bottom), under the conditions of growth that favour the defect most, with a chemical potential, counted from the element at 0 K, of −5.48 eV for Rb, in equilibrium with F₂ gas at 1000 K and 1 bar, solid AlF₃ from the Materials Project, solid Rb₂NaAl₃F₁₂ from the Materials Project and solid Na₅Al₃F₁₄ from the Materials Project. Under the conditions that favour it least, it costs 4.20 eV more. Where the energy is below zero, the defect would form until it had moved the Fermi level. These energies put the crystal 1 meV per atom above its competing phases of other formulas, which is within the functional's error, so it is taken as level with them, which narrows the chemical potentials' range or fixes them.", "At a charge of 0 the defect can capture an electron from the conduction-band bottom, which frees 6.67 eV. Its luminescence isn't settled, since its levels aren't, so these numbers are only for information. The atoms then move, by 7.4 amu^½ Å in mass-weighted distance, and give 2.39 eV to phonons, so the emission peaks at 4.27 eV. Of that relaxation, 0.71 eV is the correction for the cell's size, mostly for the ions' polarisation beyond it. The motion and its forces are only those within the cell. By the forces that set off that motion, the phonons' mean energy is 50 meV, and so the Huang–Rhys factor is 48. That makes the band 0.81 eV wide at half its height in the cold, and 0.94 eV at 300 K. The two states' parabolas cross 1.9 eV up, which is the classical barrier to capture without light. Any error in HSE06's gap passes into these energies.", "At a charge of +1 at least one starting structure didn't settle, or rearranged the whole cell, and is left out."], "on_the_method": {"known_error": "This sort of defect wasn't checked systematically, but donors' levels deeper than 0.1 eV were 0.4 eV from measured ones on average, and anion vacancies' 0.6 eV; formation energies were 0.5 eV off for Schottky and Frenkel pairs, nearly all in halides, and a like calculation of neutral oxygen vacancies was 0.8 eV off."}}, "run_times": {"this_property": ["Our DFT code, r²SCAN single point (30 atoms, 24 k-points): 16 s on 4 vCPUs (Intel Xeon).", "Our DFT code, HSE06 single point with band energies (30 atoms, 15 k-points, bands at 1 k-point): 95 s on 16 vCPUs (Intel Xeon).", "Our DFT code, r²SCAN single point with band energies (30 atoms, 63 k-points, bands at 4 k-points): 8 s on 16 vCPUs (AMD EPYC).", "Our DFT code, r²SCAN DFPT Γ-point phonons, permittivity and Born charges with their ground state (30 atoms, 24 k-points, further k-points of its own for the field's response): 1.7 min on 16 vCPUs (Intel Xeon).", "pydefect, finite-size charge corrections, 16 runs: 2 to 3 s each on 4 vCPUs, summing to 34 s.", "Its runs, timed or not, include those on the perfect crystal, and any on an element, but not those behind its hull of competing phases."]}}